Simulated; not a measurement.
{"formula": "BiCr4Se8", "space_group": "R-3m", "property": "Bader charges", "method": {"name": "r²SCAN, with Bader's analysis of the density", "program": "our DFT code", "known_error": "In our tests on over 100 crystals, our DFT code's and VASP's mean charges of an element differed by 0.01 e in the median, and by about 0.3 e at most, in perchlorates, where our DFT code's match a calculation with all the electrons."}, "notes": ["Sites are numbered by element in the order of the structure's list, and are given only where an element's atoms differ by 0.05 e or more.", "A Bader charge is not an oxidation state: in a salt it's usually smaller, and in an alloy it also counts how the atoms share the space.", "Our own script averages the atoms' charges, and gives any maximum of the density on a bond between two like atoms of a non-metal or metalloid to those atoms.", "Electrons between the atoms, as in an electride, count as an atom's unless the density has a maximum there.", "The values leave out spin–orbit coupling.", "The remaining notes are on the crystal's structure and ground state.", "Without a U, r²SCAN can turn an insulating sulfide or selenide with moments into a metal, as r²SCAN did GaV₄S₈ in our tests, though most such metals had no gap in HSE06 either.", "r²SCAN can give a metal moments that are too large, or that the real one lacks, and can choose the wrong order."], "structure": {"cell": {"a": 7.277, "c": 20.415}, "sites": [["Bi", "3a", 0, 0, 0], ["Cr", "3b", 0, 0, 0.5], ["Cr", "9d", 0.5, 0, 0.5], ["Se", "6c", 0, 0, 0.2369], ["Se", "18h", 0.1669, 0.8331, 0.0971]], "relaxed_in": "r²SCAN", "starting_structure": "a calculated one from the Alexandria database"}, "values": {"mean_charges_e": {"Bi": 1.29, "Cr": 1.24, "Se": -0.78}, "charges_of_unlike_sites_e": {"Se1": -0.74, "Se2": -0.8}, "mean_basin_volumes_Å3": {"Bi": 24.0, "Cr": 10.6, "Se": 30.5}}, "ground_state": {"method": "r²SCAN", "program": "our DFT code", "energy_above_hull_meV_per_atom": 62, "magnetic_order": "ferromagnetic"}, "run_times": {"this_property": ["Our DFT code, r²SCAN single point with Bader charges (13 atoms, 400 k-points, spin-polarised): 32 s on 16 vCPUs (AMD EPYC)."]}}